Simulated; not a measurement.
{"formula": "AgZn15", "space_group": "P-6m2", "property": "electric field gradients and quadrupole couplings", "method": {"name": "r²SCAN", "program": "dft", "known_error": "In our tests on 74 crystals, 83 quadrupole couplings of various elements lay typically 10% from the measured ones, and within 25% four times in five, though small ones can be far off."}, "caution": "Some of these results are doubtful; see the notes after them.", "values": {"sites": null}, "structure": {"cell": {"a": 5.44, "c": 8.899}, "sites": [["Ag", "1a", 0, 0, 0], ["Zn", "1b", 0, 0, 0.5], ["Zn", "2h", "1/3", "2/3", 0.2506], ["Zn", "3j", 0.5001, 0.4999, 0], ["Zn", "3k", 0.4993, 0.5007, 0.5], ["Zn", "6n", 0.8318, 0.1682, 0.2532]], "relaxed_in": "r²SCAN", "starting_structure": "a calculated one from the Alexandria database"}, "ground_state": {"method": "r²SCAN", "program": "dft", "energy_above_hull_meV_per_atom": 5, "magnetic_order": "none"}, "notes_on_the_results": {"notes": ["The gradients are for atoms at rest. Vzz is the tensor's principal value of largest size, in 10²¹ V/m², and η its asymmetry. C_Q is the size of eQVzz/h, for ⁶⁷Zn, which has spin 5/2 and Q = +122 mb (Stone, IAEA, INDC(NDS)-0833, 2021). A site's number counts its element's sites in the structure's order. None is given as a value, since a gradient at Zn didn't settle.", "The gradient at Zn1 didn't settle, since its Vzz of about −0.27 changes by 0.12 on a coarser mesh of k-points.", "At Zn2, Vzz = +0.53 along c and η = 0, so ⁶⁷Zn has C_Q = 1.56 MHz and its highest NQR line at 0.468 MHz. A coarser mesh of k-points changes it by 6%.", "At Zn3, Vzz = +1.57 along c and η = 0.61, so ⁶⁷Zn has C_Q = 4.62 MHz and its highest NQR line at 1.30 MHz.", "The gradient at Zn4 didn't settle, since its Vzz of about +0.22 changes by 0.15 on a coarser mesh of k-points.", "At Zn5, Vzz = +0.33 at 49° to its shortest bond (to Zn) and η = 0.76, so ⁶⁷Zn has C_Q = 0.960 MHz and its highest NQR line at 0.264 MHz. A coarser mesh of k-points changes it by 9%.", "Vzz at other sites: Ag +1.41.", "At another element's site that isn't called unsure, a coarser mesh of k-points may change the gradient by up to a quarter, or by 0.04 × 10²¹ V/m² where it is small."]}, "run_times": {"this_property": ["r²SCAN single point with electric field gradients (16 atoms, 1,008 k-points): 13 s on 16 vCPUs (AMD EPYC).", "r²SCAN single point with electric field gradients (16 atoms, 486 k-points): 61 s on 4 vCPUs (Intel Xeon).", "Together these used 7.5 vCPU-minutes."]}}